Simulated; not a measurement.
{"formula": "YSc5S6", "space_group": "C2/m", "property": "optical response and colour of a metal", "method": {"name": "r²SCAN", "program": "dft", "known_error": "In our tests on 21 metals, its reflectance near 633 nm missed the measured one by 4 percentage points in the median, but by 19 to 28 in copper, TiN and AuAl₂, and in an earlier test by 38 in VN."}, "notes": ["The spectrum is that of independent particles, without local fields or spin–orbit coupling. The free electrons' damping isn't calculated, but taken as 0.1 eV. The transitions between bands are smeared by 0.1 eV, and their lifetimes, which would smooth peaks and dips, are left out.", "A reflectance is a flat surface's at normal incidence, and the colour is that of its mirror reflection in daylight. They and ε are means over polarisations. The film is free-standing and has that mean ε, and the sunlight is AM1.5G. The sphere is far smaller than the wavelength, and a value for a range is a mean over photon energy.", "The lowest plasmon is taken as the first energy at which ε₁ rises through zero with an ε₂ under 2, or under 5 if that zero is sharp. The strongest peak of energy loss can lie far higher."], "structure": {"cell": {"a": 6.453, "b": 11.167, "c": 6.453, "beta": 109.48}, "sites": [["Y", "2a", 0, 0, 0], ["Sc", "2d", 0, 0.5, 0.5], ["Sc", "4g", 0, 0.3348, 0], ["Sc", "4h", 0, 0.1622, 0.5], ["S", "4i", 0.2577, 0, 0.7457], ["S", "8j", 0.2433, 0.3283, 0.7439]], "relaxed_in": "r²SCAN", "starting_structure": "a calculated one from the Alexandria database"}, "values": {"unscreened_plasma_energy_of_free_electrons_eV": 5.95, "least_unscreened_plasma_energy_over_polarisations_eV": 5.65, "polarisation_of_plasmon_and_onset": "none, as they are those of the mean ε", "lowest_plasmon_eV": 2.82, "interband_onset_eV": null, "width_of_clear_window_above_plasmon_eV": 0.0, "reflectance_percent": {"450 nm": 24, "550 nm": 67, "633 nm": 79, "650 nm": 81}, "permittivity_at_633_nm": {"ε1": -6.0, "ε2": 2.1}, "interband_ε2": {"0.5 eV": 12, "0.75 eV": 3.9, "1 eV": 2.2, "1.25 eV": 1.8, "1.5 eV": 1.6, "2 eV": 1.7, "3 eV": 1.0, "5 eV": 4.5}, "plasmonic_quality_−ε1/ε2_at_633_nm": 2.8, "colour_CIELAB": {"L*": 85, "a*": -5, "b*": 44, "C*": 44}, "sunlight_absorbed_by_an_opaque_piece_percent": 26, "daylight_through_a_10_nm_film_percent": 78, "width_of_hyperbolic_range_eV": 0.0, "absorption_of_a_small_sphere_in_water_um2_per_um3": {"400 to 700 nm": 58, "700 to 1350 nm": 3.3}, "mean_interband_ε2_from_800_to_2500_nm": 3.3}, "ground_state": {"method": "r²SCAN", "program": "dft", "energy_above_hull_meV_per_atom": 25, "magnetic_order": "none"}, "notes_on_the_results": {"notes": ["The free electrons' plasma energy is 5.95 eV (6.1 at 52° from c, 6.1 at 33° from a and 5.6 along b). With the transitions between bands, the lowest plasmon lies at 2.82 eV, where the mean ε₁ rises through zero and ε₂, with the free electrons' part, is 1.3.", "Up to 8 eV, the mean ε₂ of the transitions between bands has a local peak of 7.7 at 5.9 eV. It is already over 1 at 0.3 eV, the lowest energy that is looked at, so no onset is given. But it falls under 1 higher up. Counting only energies below 5 eV, it stays there longest from 3.03 eV, and that stretch ends at 3.80 eV. It is over 1 at the plasmon, so no clear window, in which it would stay under 1, opens there.", "Between 0.5 and 5 eV, a small sphere of it in water absorbs with its most prominent peak at 2.27 eV, where its cross-section for each volume is 134 μm² per μm³ and ε is −3.3 + 1.7i. The sphere's plasmon needs ε₁ near −3.5 and a small ε₂."]}, "run_times": {"this_property": ["r²SCAN single point with independent-particle optics (12 atoms, 256 k-points, 128-point k-mesh for the optics, 149 bands, k·p interpolation between the k-points): 38 s on 16 vCPUs (AMD EPYC)."]}}